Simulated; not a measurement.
{"series": "Sb adatoms on faces of Al", "what_changes": "the face", "about": "These values are gathered from the members' own records, and the series may have further members that aren't given here. A pair of members is compared in the methods that have both. The methods disagree on it if two put it in opposite orders, each by more than any stated margin, and it's otherwise too close to tell if one is within that margin. Signs are counted likewise. A percentage is null where the mean size is within the margin. Agreement between methods doesn't show that they're right.", "quantities": [{"quantity": "barrier for hopping, in the easiest direction, in eV", "methods_and_checks": ["Plane-wave PAW in the DFT code. Sites and paths were searched on a learned potential that was corrected to each member's first method, and were converged in every semilocal one, while any hybrid's values are single points. A barrier for hopping is the highest saddle on the lowest route that was found from the adatom's lowest site to a copy of it, less that site's energy. On flat faces, mostly of metals, r²SCAN+rVV10's barriers have a median error of 26% against 87 measurements, which misses our mark of 20%."], "members": [{"member": "Al(100)", "r²SCAN+rVV10": 0.758, "PBEsol": 0.684, "RPBE": 0.643}, {"member": "Al(110)", "r²SCAN+rVV10": 0.731, "PBEsol": 0.677, "RPBE": 0.63}, {"member": "Al(111)", "r²SCAN+rVV10": 0.214, "PBEsol": 0.197, "RPBE": 0.219}], "agreement": {"margin": 0.02, "all methods": {"on_each_member's_sign": {"agree": 3, "disagree": 0}, "on_each_pair's_order": {"agree": 2, "disagree": 0, "too_close_to_tell": 1}}, "PBEsol against r²SCAN+rVV10": {"on_each_member's_sign": {"agree": 3, "disagree": 0}, "on_each_pair's_order": {"agree": 2, "disagree": 0, "too_close_to_tell": 1}, "mean_difference": -0.0483, "mean_absolute_difference_as_percent_of_the_mean_size": 8.5, "mean_absolute_difference_in_changes_between_members_as_percent_of_their_mean_size": 10.5}, "RPBE against r²SCAN+rVV10": {"on_each_member's_sign": {"agree": 3, "disagree": 0}, "on_each_pair's_order": {"agree": 2, "disagree": 0, "too_close_to_tell": 1}, "mean_difference": -0.0703, "mean_absolute_difference_as_percent_of_the_mean_size": 13.0, "mean_absolute_difference_in_changes_between_members_as_percent_of_their_mean_size": 22.1}}}, {"quantity": "adsorption energy, in eV", "methods_and_checks": ["Plane-wave PAW in the DFT code. Sites and paths were searched on a learned potential that was corrected to each member's first method, and were converged in every semilocal one, while any hybrid's values are single points. An adsorption energy is from the clean slab and the free atom, and is negative where the atom binds. Against 26 measured adsorption energies of metal atoms, nearly all on metals, r²SCAN+rVV10's median error is 26% (0.53 eV; always guessing the measured median gives 15%), and it binds too strongly in 21. That misses our mark of 10%."], "members": [{"member": "Al(100)", "r²SCAN+rVV10": -3.7, "PBEsol": -3.965, "RPBE": -3.216}, {"member": "Al(110)", "r²SCAN+rVV10": -3.723, "PBEsol": -4.06, "RPBE": -3.222}, {"member": "Al(111)", "r²SCAN+rVV10": -3.266, "PBEsol": -3.563, "RPBE": -2.844}], "agreement": {"margin": 0.02, "all methods": {"on_each_member's_sign": {"agree": 3, "disagree": 0}, "on_each_pair's_order": {"agree": 2, "disagree": 0, "too_close_to_tell": 1}}, "PBEsol against r²SCAN+rVV10": {"on_each_member's_sign": {"agree": 3, "disagree": 0}, "on_each_pair's_order": {"agree": 3, "disagree": 0}, "mean_difference": -0.3, "mean_absolute_difference_as_percent_of_the_mean_size": 8.4, "mean_absolute_difference_in_changes_between_members_as_percent_of_their_mean_size": 15.8}, "RPBE against r²SCAN+rVV10": {"on_each_member's_sign": {"agree": 3, "disagree": 0}, "on_each_pair's_order": {"agree": 2, "disagree": 0, "too_close_to_tell": 1}, "mean_difference": 0.469, "mean_absolute_difference_as_percent_of_the_mean_size": 13.2, "mean_absolute_difference_in_changes_between_members_as_percent_of_their_mean_size": 17.3}}}]}